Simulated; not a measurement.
{"formula": "Ba3Cr2WO9", "space_group": "P6_3/mmc", "property": "phonon spectrum", "method": {"name": "harmonic phonons by finite displacements in r²SCAN+U", "program": "The DFT code for the forces and phonopy 4.13 for the interpolation, with our own scripts for the force constants and sums", "known_error": "In our tests of r²SCAN on magnetic insulators, mostly with a U, the highest optical frequency at Γ, without any longitudinal shift, was typically 1% from the measured one and at worst 35% (17 crystals), and the entropy, which lacks the spins' part, up to 22% too low (4)."}, "notes": ["The force constants are from frozen waves at 6 distinct wavevectors, on a superlattice that is at least 11 Å across.", "Its magnetic state has less symmetry than its space group, as has any distortion that comes with it, which can split modes, and where it makes two kinds of one named point, the softer is listed.", "The LO–TO splitting is from Born charges and ε∞ found by perturbation theory with PBEsol+U, on the crystal as relaxed in PBEsol+U, with a U of 2.8 eV on Cr and 6.2 eV on W, so the longitudinal modes and the highest frequency are less sure than the rest.", "The sums over the modes are given whether or not the crystal survives to each temperature, and leave out anharmonicity, thermal expansion and the spins' part.", "An instability between the calculated wavevectors could be missed, as could a weak one to a uniform strain.", "The Debye temperature is that of a Debye spectrum with the same mean frequency, and can lie far from the usual one, which rests on the sound waves.", "The dispersion's lines are in the reciprocal axes of the conventional cell, and run from Γ up to the wave that doubles the primitive cell. A point with * is interpolated, which is least sure for the lowest branches, and can make a real mode imaginary. At ζ = 0 the longitudinal modes have their shift for that direction. The moments make some equivalent directions unlike. Each line is only one of those, and its indices don't say which.", "The values leave out spin–orbit coupling.", "The remaining notes are on the crystal's structure and ground state.", "In our tests on oxides, the gap in r²SCAN with a U missed measured ones by 0.5 eV on average, and was about as often too wide as too narrow.", "r²SCAN+U can choose the wrong magnetic order, or give one to a crystal that really has none."], "values": {"has_imaginary_modes": false, "highest_frequency_cm-1": 817, "optical_frequencies_at_gamma_cm-1": [67, 67, 73, 73, 92, 95, 103, 103, 104, 110, 111, 111, 124, 124, 132, 136, 138, 138, 141, 141, 152, 152, 153, 155, 170, 171, 196, 199, 205, 206, 210, 214, 214, 242, 257, 288, 289, 294, 295, 295, 295, 297, 299, 300, 307, 331, 331, 339, 339, 348, 367, 372, 397, 397, 398, 399, 425, 426, 430, 431, 432, 432, 432, 433, 436, 437, 453, 485, 521, 521, 532, 532, 572, 573, 586, 586, 609, 612, 613, 614, 616, 628, 630, 677, 738, 815, 817], "frequencies_at_zone_boundary_cm-1": {"A": [39, 39, 39, 39, 70, 70, 91, 91, 91, 91, 102, 102, 109, 109, 120, 120, 120, 120, 138, 138, 138, 138, 156, 156, 162, 162, 162, 162, 169, 169, 210, 210, 210, 210, 225, 225, 238, 238, 292, 292, 293, 293, 297, 297, 298, 298, 302, 302, 335, 335, 335, 335, 370, 370, 398, 398, 398, 398, 421, 421, 427, 427, 428, 428, 435, 435, 435, 435, 447, 447, 526, 526, 526, 526, 579, 579, 580, 580, 612, 612, 612, 612, 614, 614, 629, 629, 736, 736, 816, 816], "M": [76, 79, 81, 87, 87, 92, 93, 96, 102, 103, 105, 106, 106, 107, 113, 124, 129, 138, 139, 141, 145, 147, 160, 160, 166, 170, 174, 195, 200, 211, 212, 225, 227, 234, 234, 241, 245, 255, 267, 269, 277, 284, 297, 301, 303, 322, 326, 332, 332, 360, 362, 377, 377, 383, 385, 390, 398, 401, 405, 409, 417, 428, 431, 432, 435, 448, 449, 454, 460, 474, 486, 491, 520, 530, 539, 556, 566, 569, 571, 580, 610, 614, 617, 619, 679, 687, 712, 713, 808, 810], "L": [77, 77, 84, 84, 89, 89, 100, 100, 101, 101, 103, 103, 106, 106, 116, 116, 134, 134, 139, 139, 145, 145, 160, 160, 171, 171, 182, 182, 203, 203, 222, 222, 234, 234, 239, 239, 255, 255, 262, 262, 265, 265, 303, 303, 323, 323, 328, 328, 345, 345, 368, 368, 378, 378, 394, 394, 396, 396, 414, 414, 418, 418, 432, 432, 437, 437, 457, 457, 465, 465, 488, 488, 525, 525, 546, 546, 573, 573, 573, 573, 614, 614, 616, 616, 683, 683, 712, 712, 809, 809]}, "dispersion_cm-1": {"(ζ, 0, 0)": {"ζ = 0": [0, 0, 0, 67, 67, 73, 73, 92, 95, 103, 103, 104, 110, 111, 111, 124, 124, 132, 136, 138, 138, 141, 152, 153, 153, 155, 160, 170, 171, 196, 199, 205, 206, 210, 214, 220, 242, 257, 288, 289, 294, 295, 295, 297, 297, 299, 300, 307, 331, 331, 339, 348, 367, 372, 377, 397, 398, 399, 425, 426, 429, 430, 431, 432, 432, 432, 433, 436, 437, 453, 485, 521, 532, 532, 568, 572, 573, 586, 609, 611, 613, 614, 616, 628, 630, 677, 683, 738, 815, 817], "ζ = 1/4*": [54, 54, 79, 81, 81, 82, 90, 92, 96, 101, 107, 107, 110, 110, 118, 120, 122, 135, 136, 138, 138, 142, 147, 154, 163, 171, 174, 183, 192, 194, 203, 206, 221, 223, 227, 230, 238, 265, 268, 279, 288, 290, 294, 298, 302, 315, 321, 321, 345, 348, 348, 350, 366, 371, 380, 390, 395, 400, 422, 423, 425, 427, 432, 433, 433, 439, 443, 445, 451, 455, 486, 518, 521, 531, 537, 565, 569, 583, 584, 594, 612, 616, 618, 624, 661, 683, 699, 726, 812, 813], "ζ = 1/2": [76, 79, 81, 87, 87, 92, 93, 96, 102, 103, 105, 106, 106, 107, 113, 124, 129, 138, 139, 141, 145, 147, 160, 160, 166, 170, 174, 195, 200, 211, 212, 225, 227, 234, 234, 241, 245, 255, 267, 269, 277, 284, 297, 301, 303, 322, 326, 332, 332, 360, 362, 377, 377, 383, 385, 390, 398, 401, 405, 409, 417, 428, 431, 432, 435, 448, 449, 454, 460, 474, 486, 491, 520, 530, 539, 556, 566, 569, 571, 580, 610, 614, 617, 619, 679, 687, 712, 713, 808, 810]}, "(ζ, ζ, 0)": {"ζ = 0": [0, 0, 0, 67, 67, 73, 73, 92, 95, 103, 103, 104, 110, 111, 111, 124, 124, 132, 136, 138, 138, 141, 152, 153, 153, 155, 160, 170, 171, 196, 199, 205, 206, 210, 214, 220, 242, 257, 288, 289, 294, 295, 295, 297, 297, 299, 300, 307, 331, 331, 339, 348, 367, 372, 377, 397, 398, 399, 425, 426, 429, 430, 431, 432, 432, 432, 433, 436, 437, 453, 485, 521, 532, 532, 568, 572, 573, 586, 609, 611, 613, 614, 616, 628, 630, 677, 684, 738, 815, 817], "ζ = 1/3*": [78, 79, 81, 82, 87, 88, 94, 98, 99, 102, 104, 106, 116, 117, 120, 123, 125, 135, 137, 141, 144, 159, 160, 171, 175, 177, 196, 200, 201, 206, 215, 215, 219, 221, 222, 258, 260, 262, 263, 263, 270, 281, 290, 291, 323, 327, 328, 332, 353, 370, 372, 374, 378, 379, 390, 391, 391, 398, 399, 402, 419, 420, 427, 435, 444, 444, 453, 456, 470, 470, 479, 481, 515, 540, 553, 557, 561, 576, 578, 579, 583, 590, 619, 622, 685, 688, 712, 718, 807, 808], "ζ = 1/2": [76, 79, 81, 87, 87, 92, 93, 96, 102, 103, 105, 106, 106, 107, 113, 124, 129, 138, 139, 141, 145, 147, 160, 160, 166, 170, 174, 195, 200, 211, 212, 225, 227, 234, 234, 241, 245, 255, 267, 269, 277, 284, 297, 301, 303, 322, 326, 332, 332, 360, 362, 377, 377, 383, 385, 390, 398, 401, 405, 409, 417, 428, 431, 432, 435, 448, 449, 454, 460, 474, 486, 491, 520, 530, 539, 556, 566, 569, 571, 580, 610, 614, 617, 619, 679, 687, 712, 713, 808, 810]}, "(0, 0, ζ)": {"ζ = 0": [0, 0, 0, 67, 67, 73, 73, 94, 95, 103, 103, 104, 110, 111, 111, 124, 124, 132, 138, 138, 141, 141, 152, 153, 153, 155, 157, 170, 171, 196, 199, 205, 206, 210, 214, 215, 243, 257, 288, 289, 294, 295, 295, 295, 297, 299, 300, 307, 331, 331, 339, 339, 367, 372, 397, 397, 398, 399, 416, 425, 426, 430, 431, 432, 432, 432, 433, 436, 437, 453, 521, 521, 532, 532, 572, 573, 586, 586, 604, 609, 611, 613, 614, 616, 628, 630, 725, 738, 815, 817], "ζ = 1/4*": [20, 20, 37, 56, 56, 82, 82, 90, 96, 98, 99, 104, 110, 115, 115, 120, 123, 123, 138, 138, 139, 140, 155, 155, 156, 157, 159, 168, 168, 184, 206, 207, 209, 213, 213, 222, 238, 251, 289, 290, 294, 295, 296, 296, 297, 299, 299, 306, 332, 332, 338, 338, 368, 371, 397, 397, 398, 399, 417, 426, 426, 426, 429, 430, 433, 434, 436, 436, 440, 451, 522, 522, 530, 530, 574, 575, 584, 584, 607, 610, 612, 613, 613, 616, 628, 630, 729, 739, 816, 816], "ζ = 1/2": [39, 39, 39, 39, 70, 70, 91, 91, 91, 91, 102, 102, 109, 109, 120, 120, 120, 120, 138, 138, 138, 138, 156, 156, 162, 162, 162, 162, 169, 169, 210, 210, 210, 210, 225, 225, 238, 238, 292, 292, 293, 293, 297, 297, 298, 298, 302, 302, 335, 335, 335, 335, 370, 370, 398, 398, 398, 398, 421, 421, 427, 427, 428, 428, 435, 435, 435, 435, 447, 447, 526, 526, 526, 526, 579, 579, 580, 580, 612, 612, 612, 612, 614, 614, 629, 629, 736, 736, 816, 816]}}, "density_of_states": {"bin_width_cm-1": 50, "percent_of_modes": [0, 9, 15, 8, 9, 7, 7, 9, 10, 5, 4, 6, 5, 2, 2, 0, 2]}, "mean_frequency_cm-1": 332, "mean_frequency_by_element_cm-1": {"Ba": 110, "Cr": 310, "W": 201, "O": 425}, "debye_temperature_of_the_mean_frequency_K": 636, "widest_gap_cm-1": 68, "branch_groups": [{"branches": 88, "range_cm-1": [0, 739], "kinetic_energy_percent": {"O": 59, "Ba": 20, "Cr": 14}}, {"branches": 2, "range_cm-1": [807, 817], "kinetic_energy_percent": {"O": 99}}], "zero_point_energy_meV_per_atom": 61.7, "vibrational_free_energy_meV_per_atom": {"50 K": 61, "100 K": 60, "200 K": 49, "298 K": 31, "600 K": -62, "1000 K": -240}, "vibrational_entropy_J_per_K_mol_atoms": {"50 K": 1.5, "100 K": 5.7, "200 K": 14.2, "298 K": 21.3, "600 K": 36.6, "1000 K": 48.8}, "isochoric_heat_capacity_J_per_K_mol_atoms": {"50 K": 3.6, "100 K": 8.7, "200 K": 15.9, "298 K": 19.7, "600 K": 23.3, "1000 K": 24.3}, "isochoric_specific_heat_at_298_K_J_per_g_K": 0.349, "mean_on_site_force_constant_N_per_m": {"Ba": 112, "Cr": 344, "W": 614, "O": 198}, "rms_displacement_along_one_axis_at_298_K_Å": {"Ba": 0.075, "Cr": 0.057, "W": 0.05, "O": 0.078}, "rms_displacement_along_one_axis_at_0_K_Å": {"Ba": 0.035, "Cr": 0.036, "W": 0.025, "O": 0.055}, "rms_displacement_by_axis_at_298_K_Å": {"Ba": {"c": 0.079, "perpendicular to c": 0.073}, "Cr": {"c": 0.055, "perpendicular to c": 0.058}, "W": {"c": 0.049, "perpendicular to c": 0.051}, "O": {"c": 0.077, "perpendicular to c": 0.078}}}, "structure": {"cell": {"a": 5.711, "c": 14.037}, "sites": [["Ba", "2b", 0, 0, 0.25], ["Ba", "4f", "1/3", "2/3", 0.1019], ["Cr", "4f", "1/3", "2/3", 0.66], ["W", "2a", 0, 0, 0], ["O", "6h", 0.5162, 0.0324, 0.25], ["O", "12k", 0.1603, 0.3206, 0.5782]], "relaxed_in": "r²SCAN+U (U = 1 eV on Cr and 3 eV on W)", "starting_structure": "a calculated one from the Materials Project"}, "ground_state": {"method": "r²SCAN+U", "program": "dft", "energy_above_hull_meV_per_atom": 0, "magnetic_order": "antiferromagnetic"}, "notes_on_the_results": {"notes": ["The optical frequencies at Γ are without the shift of the longitudinal modes, which takes none above the highest.", "The zone's boundary is listed only where a wave doubles the cell. The softest mode there has 52% of its kinetic energy on Ba, 22% on W, 15% on O and 10% on Cr, and moves the atoms mostly perpendicular to c.", "The forces are those of its calculated antiferromagnetic order at 0 K."]}, "run_times": {"this_property": ["r²SCAN+U single point, 123 runs (spin-polarised): from 28 s (60 atoms, 32 k-points) to 2.8 min (120 atoms, 16 k-points) on 16 vCPUs (AMD EPYC), summing to 3.6 h.", "PBEsol+U single point (60 atoms, 12 k-points, spin-polarised): 41 s on 4 vCPUs (AMD EPYC).", "PBEsol+U single point (60 atoms, 60 k-points, spin-polarised): 43 s on 16 vCPUs (AMD EPYC).", "PBEsol+U relaxation (60 atoms, 12 k-points, spin-polarised, 7 steps): 38 s on 16 vCPUs (AMD EPYC).", "PBEsol+U single point with band energies, 3 runs (60 atoms, 60 k-points, spin-polarised): from 42 s (bands at 10 k-points) to 94 s (bands at 50 k-points) on 16 vCPUs (AMD EPYC), summing to 3.5 min.", "PBEsol+U DFPT permittivity and Born charges with their ground state (60 atoms, 24 k-points, further k-points of its own for the field's response, spin-polarised): 2.6 min on 16 vCPUs (AMD EPYC).", "phonopy, phonon spectrum and thermal properties from given force constants (30 atoms): 6 s on 4 vCPUs (AMD EPYC).", "phonopy, phonon density of states from given force constants (30 atoms): 2 s on 4 vCPUs (AMD EPYC).", "phonopy, phonon dispersion from given force constants (30 atoms): 2 s on 4 vCPUs (AMD EPYC).", "Together these used 59 vCPU-hours."]}}